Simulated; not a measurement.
{"formula": "SI2O6", "space_group": "C2/c", "property": "effective masses", "method": {"name": "r²SCAN+rVV10 without spin–orbit coupling or phonons, as the bare bands' conductivity masses, averaged over each edge's carriers at 300 K", "program": "The DFT code and BoltzTraP2 26.3.1", "known_error": "In our tests against HSE06 with spin–orbit coupling, r²SCAN's mean masses were 8% off for the electrons of 12 semiconductors and 13% off for the holes of nine, which were mostly too light."}, "notes": ["The layers lie in the ab plane.", "A carrier's mass is the harmonic mean over directions.", "The distance to the next band is the least at one k-point, among the states within 0.1 eV of the edge.", "Spin–orbit coupling on its heavy atoms can change the masses markedly.", "Coordinates of k are in the reciprocal axes of the conventional cell.", "The remaining notes are on the crystal's structure and ground state.", "The gap in r²SCAN+rVV10 is typically 20 to 30% too narrow, by our tests."], "values": {"electron_mass_mₑ": 0.81, "electron_masses_by_direction_mₑ": {"along b": 0.49, "at 7° from a": 0.69, "at 7° from the normal to the ab plane": 4.7}, "electron_mass_within_layers_mₑ": 0.57, "electron_density_of_states_mass_mₑ": 1.4, "effective_density_of_conduction_states_at_300_K_per_cm3": 4.2e+19, "conduction_bottom_at": "near k = (0.11, 0, −0.13)", "distance_to_the_next_conduction_band_eV": 0.0, "hole_mass_mₑ": 1.6, "hole_masses_by_direction_mₑ": {"at 5° from c": 1.3, "along b": 1.6, "at 5° from the normal to the bc plane": 2.5}, "hole_mass_within_layers_mₑ": 1.7, "hole_density_of_states_mass_mₑ": 3.8, "effective_density_of_valence_states_at_300_K_per_cm3": 1.8e+20, "valence_top_at": "near k = (0, 0.16, 0)", "distance_to_the_next_valence_band_eV": 0.15}, "structure": {"cell": {"a": 15.198, "b": 4.681, "c": 9.826, "beta": 125.14}, "sites": [["S", "4e", 0, 0.1852, 0.25], ["I", "8f", 0.1635, 0.2898, 0.7531], ["O", "8f", 0.0215, 0.3615, 0.1471], ["O", "8f", 0.0947, 0.0025, 0.3686], ["O", "8f", 0.2159, 0.4902, 0.1417]], "relaxed_in": "r²SCAN+rVV10", "starting_structure": "a calculated one from the Materials Project"}, "ground_state": {"method": "r²SCAN+rVV10", "program": "dft", "energy_above_hull_meV_per_atom": 0, "magnetic_order": "none"}, "run_times": {"this_property": ["r²SCAN+rVV10 single point with band energies, 6 runs (18 atoms, 40 k-points): from 9 s (bands at 58 k-points) to 27 s (bands at 320 k-points) on 16 vCPUs (AMD EPYC), summing to 1.8 min.", "r²SCAN+rVV10 single point with band energies (18 atoms, 40 k-points, bands at 1 k-point): 9 s on 4 vCPUs (AMD EPYC).", "BoltzTraP2, band interpolation and Boltzmann transport (18 atoms, 8 bands, 605 irreducible k-points): 30 s on 4 vCPUs (AMD EPYC).", "Together these used 31 vCPU-minutes."]}}